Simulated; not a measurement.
{"title": "A matched pair for the selective deposition of Mo: MoCl₅, with SiMe₃(NMe₂) as the inhibitor, on Mo(110) and on Si₂N₂O", "precursor": "MoCl₅ [molybdenum pentachloride]", "inhibitor": "SiMe₃(NMe₂) [(dimethylamino)trimethylsilane]", "co-reactant": "H₂ [hydrogen]", "series": ["Selective deposition: MoCl₅ [molybdenum pentachloride], after SiMe₃(NMe₂) [(dimethylamino)trimethylsilane], on two surfaces. The first is bare Mo(110), and the second is each member in turn"], "method": "Plane-wave PAW DFT, on periodic slabs. Learned potentials quenched any glass and proposed the poses and paths, and r²SCAN+rVV10 refined the lowest, so it gives the structures, bond lengths and charges. The other functionals' energies are single points on those structures, with hybrids only where the slab has a gap. A lower pose or path may exist, and only a few sorts of first reaction were searched. On a layer those were up to three sorts at what is left of the surface, and one attack on the inhibitor.", "known_errors": "Such calculations failed our test of whether they predict a measured selectivity. A kinetic rule, which we fixed beforehand, turned their energies into a call of growth on one surface, on the other, or with no selectivity. It was right for 22 of 50 published cases (44%), where always saying “no selectivity” is right for 25. Of the 25 selective cases it got 6 and had 3 backwards, and it called 9 of the other 25 selective. Where all the functionals agreed it was right for 19 of 38. On 24 further cases it got 11, as does that same guess. This tests the slabs, the energies and that rule together, and says nothing of any one energy's accuracy. The simpler comparisons of rates that are given here weren't tested themselves, and neither they nor the methods' agreement should be read as a forecast of whether or where a film grows. Each surface is one small, ideal patch, which is taken to stay as it is. A rate is that of the most reactive site that was found, however scarce, so a face with few such sites can seem as reactive as one with many. Steps, grain boundaries, dirt, later reactions, the precursor's decomposition in the gas and the growth of nuclei are left out, so a ratio of first steps' rates isn't a film's selectivity. This method's transition states missed our check against measurements: r²SCAN+rVV10 put 18 of 19, mostly of small molecules on silicon and metals, lower against the gas than experiments do, and was off by 0.38 eV on average (76% of their mean size, or 3.7 decades in a rate at 250 °C), and rev-vdW-DF2 by 0.30 eV (59%). A second check judged r²SCAN+rVV10's mean errors by pass marks that we fixed beforehand. Its measurements are mostly of small molecules, and its desorptions mostly of weakly bound ones, near 200 K. The 55 free-energy barriers to desorption from metals were 22% off, mostly too high, which passes, but is no better than guessing one value for all (rev-vdW-DF2 was 30% off, mostly too low, and misses). Without Au and Ag r²SCAN+rVV10's error is 32%, which would miss. The 31 on bare oxides and graphite were 18% off, which passes (rev-vdW-DF2 was 29% off, and misses). The 20 prefactors of desorption were 1.5 decades off, mostly too high, which only just passes, but is no better than guessing one value for all. The 16 free-energy barriers to a first reaction on metals were 26% off, mostly too low, which misses (rev-vdW-DF2 was 26% off, mostly too low, and misses). The 14 free-energy barriers to a layer's decomposition on metals were 51% off, mostly too high, which misses, and is no better than guessing one value for all (rev-vdW-DF2 was 50% off, and misses). The worst was four times too high, in a perfect layer that left its fragments no free site, and 3 more layers gave no value. The 10 chances that a precursor reacts at a collision were 4.2 decades off, too high in 8, which misses, and is no better than guessing one value for all (rev-vdW-DF2 was 4.0 decades off, too high in 8, and misses). About half of those references are our estimates from the dose that saturates a face, whereas the calculation is for its best site. The 12 chances that H₂ or CH₄ reacts at a collision with a metal were 1.6 decades off, too high in 12, which passes (rev-vdW-DF2 was 1.0 decades off, too high in 10, and passes). The 43 full layers' densities were 27% off, which misses. On metals the outcome was right for 42 of 43 molecules that react on heating, and 18 of 27 that leave whole, which misses. Another 5 of its slowest cases hadn't ended. No rate was checked for a precursor of Mo, Ru or Hf, on a native oxide, or for any precursor on a layer. The Si₂N₂O slab isn't in its lowest form. The values here count from the slab as it was prepared, unless they say otherwise.", "definitions": "Energies are electronic ones, in eV, with no zero-point term. A binding energy, a top and a reaction energy count from the surface and the molecule apart, and are negative where they lie lower. A reaction's top is its highest saddle, or what stands in for one, and its products may lie higher still. Its barrier is that top above the whole molecule's bound state, as it's given. No barrier was searched between that state and the gas or a path's start, so the desorption barrier is taken as the binding's size. A reaction's values are those of the site where its path was followed, and its product may lie lower at another. A table of the fastest reaction's rates takes each method's own fastest at each temperature. But on a layer each reaction's way in from the gas was followed too, and gives the top where it's the harder step. A layer's loss counts from the intact layer, with any co-reactant apart. It's that of one of the better-held molecules, so a weaker one may go sooner, and the last ones later. A method that has no value for it is given r²SCAN+rVV10's in the fates. Those and the uptakes are a freshly dosed layer's, before any co-reactant. A star marks what is bound to the surface, and ·H a molecule or ligand that has taken up a hydrogen.", "rates": {"about": "Rates are by transition-state theory, from each named method's energies on r²SCAN+rVV10's structures, with a value for each temperature. The spread is the range of the methods' logarithms. rev-vdW-DF2 and optB88-vdW are close kin, so their agreement shows little. Gases are ideal, with their translation, rigid rotation, symmetry number and spin. Calculated vibrations are r²SCAN+rVV10's harmonic ones, of the whole molecule and of the surface's light atoms that it engages. A small imaginary one counts as real, and any under 50 cm⁻¹ is raised to that. Vibrations from the clean face are r²SCAN+rVV10's harmonic ones for the same sort of state without the inhibitor, so they leave out any entropy that crowding takes. Estimated vibrations come from a rule of ours, which turns a gas's rigid motions into soft vibrations and is fitted to calculated ones, so their prefactors are only typical ones. On 919 calculated states, most of them outside that fit, it misses the free energy's thermal part by 12% on average (about 13-fold in a rate at 280 °C), and by far more with bulky ligands, so it's shifted to match a like calculated state where there is one. Every site is taken to cover 0.2 nm², to match the calculated one, to ignore its neighbours and to trap each molecule that strikes it while it's empty. Desorption follows from that by detailed balance. “At once” marks a constant over kT/h, about 10¹³ s⁻¹, where this theory fails and no spread is given. A reaction's rate is how fast an unreacted site is converted for good, if that were its only reaction. A product can fall back until its by-product leaves, or until a further step uses it up, which is assumed to take a second. Only the time that a site spends unreacted is counted, so a rate can exceed that step's. A reaction with no barrier, whose product lies below the bound molecule, is taken straight from the gas, with no wait as that molecule, so its rate is an upper limit. A layer's group that leaves as a molecule counts as lost only once it's in the gas. An H atom that splits off an arriving molecule on a metal is assumed not to return. The rate includes the wait for a molecule, so it can't exceed the collisions, and methods that all reach that limit may still differ on the barrier. Tunnelling, other conformers and a weakly bound molecule's free gliding are left out, so the spread isn't the whole error. These are single steps on an ideal face, and not rates of growth.", "celsius": [250, 400, 550], "pressures_Pa": {"precursor": 10, "inhibitor": 100, "co-reactant": 100}}, "surfaces": {"Mo(110)": {"is": "bare Mo(110)", "work_function_eV": {"r²SCAN+rVV10": 4.74}}, "Si₂N₂O": {"is": "amorphous Si₂N₂O with 1.7 NH₂, 3.4 OH and 3.4 NH per nm²", "note": "This is one patch of 1.2 nm² of one glass, whose sites differ from each other and from other patches'. Its top has tetrahedra that share an edge, which may be unusually reactive.", "slab's_band_edges_from_the_vacuum_eV": {"r²SCAN+rVV10": {"highest_filled": -5.58, "lowest_empty": -1.13}, "HSE06-D3(BJ)": {"highest_filled": -6.24, "lowest_empty": -1.03}}}}, "precursor_on_the_clean_surfaces": {"Mo(110)": {"doubts": ["Some of these results are doubtful; see the notes after them."], "whole_molecule": {"held_by": "4 bonds between its Mo and the face's Mo and 8 bonds between its Cl and the face's Mo", "shortest_distances_Å": {"its Mo to the face's Mo": 2.58, "its Cl to the face's Mo": 2.41}, "its_most_stretched_bond": "Mo–Cl, by 16%", "bader_charge_of_the_bound_molecule_e": -1.8, "binding_energy_eV": {"r²SCAN+rVV10": -6.78, "rev-vdW-DF2": -6.31, "optB88-vdW": -6.23, "spread": "0.55 eV (8%)"}, "vibrations": "calculated", "desorption": {"log10_prefactor_per_second_at_400_C": 17.4, "log10_rate_constant_per_second": {"r²SCAN+rVV10": [-46.6, -32.3, -23.3], "rev-vdW-DF2": [-42.0, -28.8, -20.4], "optB88-vdW": [-41.3, -28.2, -19.9], "spread": [5.3, 4.1, 3.4]}}}, "fastest_reaction_by_r²SCAN+rVV10_at_400_C": {"equation": "MoCl₅ → MoCl₄* + Cl*", "doubts": ["Some of these results are doubtful; see the notes after them."], "sort": "scission of its Mo–Cl bond", "bader_charge_of_the_gas's_atoms_at_its_end_e": -2.19, "reaction_energy_eV": {"r²SCAN+rVV10": -7.56, "rev-vdW-DF2": -6.98, "optB88-vdW": -6.85, "spread": "0.71 eV (9%)"}, "vibrations": "calculated", "notes_on_the_results": {"doubts": ["No barrier was found on the path to its product, so its rate is an upper limit."]}}, "notes_on_the_results": {"doubts": ["The search for poses also met a reacted state (MoCl₅ → MoCl₃* + Cl* + Cl*) at about -7.7 eV in r²SCAN+rVV10, below the bound molecule and every product on the surface that is given. No path to it is given, so the molecule may be held more firmly than these values and rates suggest."]}}, "Si₂N₂O": {"cell": "1.18 nm², 115 atoms before the gas, 1×1 k-points and 540 eV", "doubts": ["Some of these results are doubtful; see the notes after them."], "whole_molecule": {"held_by": "1 bond between its Mo and the face's O and 3 hydrogen bonds between its Cl and the face's H", "shortest_distances_Å": {"its Mo to the face's O": 1.85, "its Cl to the face's H": 2.13}, "its_most_stretched_bond": "Mo–Cl, by 7%", "bader_charge_of_the_bound_molecule_e": -0.43, "binding_energy_eV": {"r²SCAN+rVV10": -2.06, "rev-vdW-DF2": -1.83, "optB88-vdW": -2.07, "HSE06-D3(BJ)": -2.25, "spread": "0.42 eV (20%)"}, "vibrations": "calculated", "desorption": {"log10_prefactor_per_second_at_400_C": 18.7, "log10_rate_constant_per_second": {"r²SCAN+rVV10": [0.2, 4.3, 6.9], "rev-vdW-DF2": [2.3, 6.0, 8.3], "optB88-vdW": [0.1, 4.2, 6.9], "HSE06-D3(BJ)": [-1.6, 2.9, 5.8], "spread": [3.9, 3.1, 2.5]}}}, "fastest_reaction_by_r²SCAN+rVV10_at_400_C": {"equation": "O–H* + MoCl₅ → O–MoCl₄* + HCl", "doubts": ["Some of these results are doubtful; see the notes after them."], "sort": "exchange of its Cl with the face's O–H", "lengths_at_its_top_Å": {"O–H, parting": 4.22, "Mo–Cl, parting": 4.95, "Mo–O, forming": 1.79}, "reaction_energy_with_the_by_product_in_the_gas_eV": {"r²SCAN+rVV10": -0.78, "rev-vdW-DF2": -0.68, "optB88-vdW": -0.86, "HSE06-D3(BJ)": -1.07, "spread": "0.39 eV (50%)"}, "desorption_barrier_of_the_by_product_eV": {"r²SCAN+rVV10": 0.28, "rev-vdW-DF2": 0.23, "optB88-vdW": 0.28, "HSE06-D3(BJ)": 0.29, "spread": "0.06 eV (21%)"}, "vibrations": "calculated", "log10_prefactor_per_second_at_400_C": 14.5, "notes_on_the_results": {"doubts": ["Its saddle is very loose, or another motion's."]}}, "other_reactions": [{"equation": "N–H* + MoCl₅ → N–MoCl₄* + HCl", "r²SCAN+rVV10": {"reaction_energy_with_the_by_product_in_the_gas_eV": -0.39}, "notes_on_the_results": {"doubts": ["At its path's end the HCl has given its proton to another atom, so its desorption energy includes its forming again."]}}], "notes_on_the_results": {"doubts": ["One of the face's protons moved to, or well towards, another atom under the bound molecule. The binding includes that, and no barrier to it was searched for."]}}}, "inhibitor_on_the_clean_surfaces": {"Mo(110)": {"whole_molecule": {"held_by": "1 bond between its N and the face's Mo", "shortest_distances_Å": {"its N to the face's Mo": 2.45}, "its_most_stretched_bond": "Si–N, by 5%", "bader_charge_of_the_bound_molecule_e": -0.12, "binding_energy_eV": {"r²SCAN+rVV10": -1.33, "rev-vdW-DF2": -1.1, "optB88-vdW": -1.15, "spread": "0.23 eV (17%)"}, "vibrations": "calculated", "desorption": {"log10_prefactor_per_second_at_400_C": 18.3, "log10_rate_constant_per_second": {"r²SCAN+rVV10": [6.1, 8.9, 10.6], "rev-vdW-DF2": [8.4, 10.6, 12.0], "optB88-vdW": [7.9, 10.3, 11.7], "spread": [2.3, 1.7, 1.4]}}}, "fastest_reaction_by_r²SCAN+rVV10_at_400_C": {"equation": "SiMe₃(NMe₂) → C₅H₁₄NSi* + H*, by C–H scission", "doubts": ["Some of these results are doubtful; see the notes after them."], "sort": "scission of one of its C–H bonds", "lengths_at_its_top_Å": {"C–H, parting": 1.43}, "bader_charge_of_the_gas's_atoms_at_its_end_e": -1.11, "reaction_energy_eV": {"r²SCAN+rVV10": -2.35, "rev-vdW-DF2": -2.03, "optB88-vdW": -1.97, "spread": "0.38 eV (16%)"}, "vibrations": "calculated", "log10_prefactor_per_second_at_400_C": 12.0, "notes_on_the_results": {"doubts": ["By r²SCAN+rVV10 at 400 °C its H could return within a second, so its rate holds only if that H is carried off.", "Its reaction energy is that of a lower form of the product, to which no way was calculated."]}}, "other_reactions": [{"equation": "SiMe₃(NMe₂) → SiC₄H₁₂N* + CH₃*", "doubts": ["Some of these results are doubtful; see the notes after them."], "r²SCAN+rVV10": {"reaction_energy_eV": -2.36}, "notes_on_the_results": {"doubts": ["At 400 °C its product mostly falls back.", "Its reaction energy is that of a lower form of the product, to which no way was calculated."]}}, {"equation": "SiMe₃(NMe₂) → SiMe₃* + NMe₂*", "doubts": ["Some of these results are doubtful; see the notes after them."], "r²SCAN+rVV10": {"reaction_energy_eV": -2.42}, "notes_on_the_results": {"doubts": ["No path was found.", "On its path the molecule comes near its periodic image, so the values include that contact."]}}]}, "Si₂N₂O": {"cell": "1.18 nm², 115 atoms before the gas, 1×1 k-points and 540 eV", "whole_molecule": {"held_by": "1 hydrogen bond between its N and the face's H", "shortest_distances_Å": {"its N to the face's H": 1.79}, "bader_charge_of_the_bound_molecule_e": 0.05, "binding_energy_eV": {"r²SCAN+rVV10": -0.81, "rev-vdW-DF2": -0.72, "optB88-vdW": -0.94, "HSE06-D3(BJ)": -0.86, "ωB97M-V": -0.83, "spread": "0.22 eV (27%)"}, "vibrations": "calculated", "desorption": {"log10_prefactor_per_second_at_400_C": 17.8, "log10_rate_constant_per_second": {"r²SCAN+rVV10": [11.3, 12.8, "at once"], "rev-vdW-DF2": [12.1, "at once", "at once"], "optB88-vdW": [10.0, 11.8, 12.9], "HSE06-D3(BJ)": [10.8, 12.4, "at once"], "ωB97M-V": [11.1, 12.6, "at once"], "spread": [2.1, null, null]}}}, "fastest_reaction_by_r²SCAN+rVV10_at_400_C": {"equation": "O–H* + SiMe₃(NMe₂) → O–SiMe₃* + HNMe₂", "sort": "exchange of its NMe₂ with the face's O–H", "lengths_at_its_top_Å": {"O–H, parting": 1.66, "H–N, forming": 1.05, "Si–O, forming": 2.41}, "reaction_energy_with_the_by_product_in_the_gas_eV": {"r²SCAN+rVV10": -0.96, "rev-vdW-DF2": -0.88, "optB88-vdW": -1.01, "HSE06-D3(BJ)": -1.04, "ωB97M-V": -0.98, "spread": "0.16 eV (17%)"}, "desorption_barrier_of_the_by_product_eV": {"r²SCAN+rVV10": 0.36, "rev-vdW-DF2": 0.34, "optB88-vdW": 0.45, "HSE06-D3(BJ)": 0.4, "ωB97M-V": 0.38, "spread": "0.11 eV (31%)"}, "vibrations": "calculated", "log10_prefactor_per_second_at_400_C": 11.3}, "other_reactions": [{"equation": "N–H* + SiMe₃(NMe₂) → N–SiMe₃* + HNMe₂", "r²SCAN+rVV10": {"reaction_energy_with_the_by_product_in_the_gas_eV": -0.44}}]}}, "inhibitor_layers": {"Mo(110)": {"form": "a layer of SiC₅H₁₄N from SiMe₃(NMe₂), held by C–Mo and N–Mo bonds (SiMe₃(NMe₂) → SiC₅H₁₄N* + ½ H₂)", "molecules_in_the_cell": 3, "molecules_per_nm2": 2.0, "height_Å": 5.5, "bonds_to_the_face": {"C–Mo": {"for_each_molecule": 2.3, "mean_Å": 2.36}, "N–Mo": {"for_each_molecule": 1.0, "mean_Å": 2.44}}, "share_of_the_face_hidden_from_above": 0.82, "widest_opening_from_above_Å": 1.9, "widest_opening_with_one_missing_Å": 7.2, "energy_of_adding_the_first_eV": {"r²SCAN+rVV10": -1.64, "rev-vdW-DF2": -1.46, "optB88-vdW": -1.42, "spread": "0.22 eV (13%)"}, "loss_by_heat": {"equation": "C₅H₁₄NSi* → CH₂* + C₄H₁₂NSi*", "doubts": ["Only the scission of one of each molecule's Si–C bonds was searched. Its other bonds may part far sooner.", "Some of these results are doubtful; see the notes after them."], "reaction_energy_eV": {"r²SCAN+rVV10": -0.34, "rev-vdW-DF2": -0.27, "optB88-vdW": -0.13, "spread": "0.21 eV (62%)"}, "vibrations": "calculated and estimated", "log10_rate_of_crossing_its_top_per_molecule_per_second": {"r²SCAN+rVV10": [10.1, 10.6, 11.0], "rev-vdW-DF2": [10.3, 10.8, 11.1], "optB88-vdW": [9.4, 10.1, 10.5], "spread": [0.9, 0.7, 0.6]}, "notes_on_the_results": {"doubts": ["By r²SCAN+rVV10 at 400 °C its product mostly falls back, so its rate of crossing is an upper limit on its decomposing by this path.", "In C₅H₁₄NSi* → CH₂* + C₄H₁₂NSi* nothing was followed to the gas. Its products lie where the path ended, which may be far above their lowest places. So the molecule may decompose nearly as fast as it crosses that top."]}}, "loss_by_H₂": {"equation": "C₅H₁₄NSi* + H₂ → SiMe₃(NMe₂) + H*", "doubts": ["Some of these results are doubtful; see the notes after them."], "reaction_energy_with_the_by_product_in_the_gas_eV": {"r²SCAN+rVV10": 0.46, "rev-vdW-DF2": 0.46, "optB88-vdW": 0.58, "spread": "0.12 eV (26%)"}, "vibrations": "calculated", "notes_on_the_results": {"doubts": ["Its path passes through a minimum at -1.47 eV in r²SCAN+rVV10, and its rate includes the wait there, with another state's vibrations standing in for that minimum's.", "This is of H₂'s binding. The bound molecule has a bond far longer than in the gas (H–H, by 25%), so it's only loosely called whole.", "The layer is crowded, in that its weakest molecule gains 0.4 eV less than a lone one in r²SCAN+rVV10. Any one molecule's loss can relieve that, so a fast loss may only thin the layer."]}}}, "Si₂N₂O": {"form": "a layer of SiC₃H₉ from SiMe₃(NMe₂), held by Si–O bonds, in place of some of the face's H (SiMe₃(NMe₂) + H* → SiC₃H₉* + C₂H₇N)", "molecules_in_the_cell": 3, "molecules_per_nm2": 2.5, "height_Å": 3.4, "bonds_to_the_face": {"Si–O": {"for_each_molecule": 1.0, "mean_Å": 1.66}}, "share_of_the_face_hidden_from_above": 0.76, "widest_opening_from_above_Å": 2.6, "widest_opening_with_one_missing_Å": 4.2, "face's_protons_left_in_the_cell": {"N–H": 8, "O–H": 1}, "energy_of_adding_the_first_eV": {"r²SCAN+rVV10": -1.01, "rev-vdW-DF2": -0.91, "optB88-vdW": -1.05, "HSE06-D3(BJ)": -1.07, "ωB97M-V": -1.03, "spread": "0.16 eV (16%)"}, "loss_by_heat": {"equation": "C₃H₉OSi* + H* → C₃H₁₀OSi", "doubts": ["Some of these results are doubtful; see the notes after them."], "reaction_energy_with_the_by_product_in_the_gas_eV": {"r²SCAN+rVV10": 3.98, "rev-vdW-DF2": 3.64, "optB88-vdW": 3.94, "HSE06-D3(BJ)": 4.03, "ωB97M-V": 4.1, "spread": "0.46 eV (12%)"}, "vibrations": "calculated and estimated", "log10_rate_per_molecule_per_second": {"r²SCAN+rVV10": [-22.6, -14.5, -9.4], "rev-vdW-DF2": [-19.3, -12.0, -7.3], "optB88-vdW": [-20.4, -12.9, -8.0], "HSE06-D3(BJ)": [-23.1, -14.9, -9.7], "ωB97M-V": [-22.8, -14.7, -9.5], "spread": [3.8, 2.9, 2.4]}, "notes_on_the_results": {"doubts": ["A constrained structure stands in for its transition state, so its rate is rough.", "The layer is crowded, in that its weakest molecule gains 0.5 eV less than a lone one in r²SCAN+rVV10. Any one molecule's loss can relieve that, so a fast loss may only thin the layer."]}}}}, "precursor_on_a_full_layer": {"Si₂N₂O": {"cell": "1.18 nm², with 151 atoms in the slab and its layer, 1×1 k-points and a cutoff of 540 eV", "doubts": ["Some of these results are doubtful; see the notes after them."], "whole_molecule": {"held_by": "no bond or hydrogen bond, going by distances", "shortest_distances_Å": {"its Cl to the face's H": 2.77}, "height_of_its_Mo_above_the_undisturbed_layer's_highest_heavy_atom_Å": 2.2, "bader_charge_of_the_bound_molecule_e": -0.21, "binding_energy_eV": {"r²SCAN+rVV10": -0.58, "rev-vdW-DF2": -0.53, "optB88-vdW": -0.75, "HSE06-D3(BJ)": -0.53, "spread": "0.22 eV (38%)"}, "vibrations": "estimated", "desorption": {"log10_rate_constant_per_second": {"r²SCAN+rVV10": [12.3, "at once", "at once"], "rev-vdW-DF2": [12.8, "at once", "at once"], "optB88-vdW": [10.7, 12.0, 12.8], "HSE06-D3(BJ)": [12.8, "at once", "at once"], "spread": [2.1, null, null]}}}, "fastest_reaction_by_r²SCAN+rVV10_at_400_C": {"equation": "N–H* + MoCl₅ → N–MoCl₄* + HCl", "sort": "exchange of its Cl with the face's N–H", "lengths_at_its_top_Å": {"N–H, parting": 1.37, "Mo–Cl, parting": 2.32, "Mo–N, forming": 2.13}, "reaction_energy_with_the_by_product_in_the_gas_eV": {"r²SCAN+rVV10": 0.34, "rev-vdW-DF2": 0.48, "optB88-vdW": 0.28, "HSE06-D3(BJ)": 0.14, "spread": "0.34 eV (100%)"}, "vibrations": "calculated and estimated", "log10_prefactor_per_second_at_400_C": 9.6, "notes_on_the_results": {"doubts": ["In the learned potential its products didn't keep the equation's bonds while they lay together on the surface, so only their energy apart is given."]}}, "other_reactions": [{"equation": "O–H* + MoCl₅ → O–MoCl₄* + HCl", "r²SCAN+rVV10": {"reaction_energy_with_the_by_product_in_the_gas_eV": 0.93}}], "notes_on_the_results": {"doubts": ["D3's coefficients for Mo switch near these structures, by a step of about 0.13 eV for each such atom, so HSE06-D3(BJ)'s values are less sure."]}}}, "precursor_on_a_layer_with_one_molecule_missing": {"Mo(110)": {"note": "These take the layer as given, though r²SCAN+rVV10 doesn't show it to stay at 250 or 400 or 550 °C.", "cell": "1.54 nm², with 130 atoms in the slab and its layer, 2×2 k-points and a cutoff of 510 eV", "not_searched": ["No further reaction was searched, since in the learned potential the precursor reacts freely with the face itself."], "whole_molecule": {"held_by": "bonding of its Mo to the face's Mo and bonding of its Cl to the face's Mo", "shortest_distances_Å": {"its Cl to the face's Mo": 2.45, "its Mo to the face's Mo": 2.63}, "height_of_its_Mo_above_the_undisturbed_layer's_highest_heavy_atom_Å": -2.5, "bader_charge_of_the_bound_molecule_e": -1.97, "binding_energy_eV": {"r²SCAN+rVV10": -7.35, "rev-vdW-DF2": -6.75, "optB88-vdW": -6.74, "spread": "0.61 eV (8%)"}, "vibrations": "estimated", "desorption": {"log10_prefactor_per_second_at_400_C": 18.1, "log10_rate_constant_per_second": {"r²SCAN+rVV10": [-51.4, -35.9, -26.1], "rev-vdW-DF2": [-45.7, -31.4, -22.4], "optB88-vdW": [-45.6, -31.4, -22.4], "spread": [5.8, 4.5, 3.7]}}}, "fastest_reaction_by_r²SCAN+rVV10_at_400_C": {"equation": "MoCl₅ → MoCl₄* + Cl*", "doubts": ["Some of these results are doubtful; see the notes after them."], "sort": "scission of its Mo–Cl bond", "reaction_energy_eV": {"r²SCAN+rVV10": -7.4, "rev-vdW-DF2": -6.86, "optB88-vdW": -6.82, "spread": "0.58 eV (8%)"}, "vibrations": "from the clean face and estimated", "notes_on_the_results": {"doubts": ["No barrier was found on the path to its product, so its rate is an upper limit.", "That nothing hinders its way from the gas is the learned potential's finding alone."]}}, "other_reactions": [{"equation": "MoCl₅ → its products* (Mo–Cl parted)", "doubts": ["Some of these results are doubtful; see the notes after them."], "r²SCAN+rVV10": {"reaction_energy_eV": -7.59}, "notes_on_the_results": {"doubts": ["No barrier was found.", "That nothing hinders its way from the gas is the learned potential's finding alone."]}}]}, "Si₂N₂O": {"cell": "1.18 nm², with 139 atoms in the slab and its layer, 1×1 k-points and a cutoff of 540 eV", "doubts": ["Some of these results are doubtful; see the notes after them."], "whole_molecule": {"held_by": "no bond or hydrogen bond, going by distances", "shortest_distances_Å": {"its Cl to the face's H": 2.79}, "height_of_its_Mo_above_the_undisturbed_layer's_highest_heavy_atom_Å": 0.6, "bader_charge_of_the_bound_molecule_e": -0.25, "binding_energy_eV": {"r²SCAN+rVV10": -0.73, "rev-vdW-DF2": -0.61, "optB88-vdW": -0.9, "HSE06-D3(BJ)": -0.75, "spread": "0.29 eV (40%)"}, "vibrations": "estimated", "desorption": {"log10_prefactor_per_second_at_400_C": 16.5, "log10_rate_constant_per_second": {"r²SCAN+rVV10": [10.9, 12.2, 13.0], "rev-vdW-DF2": [12.0, 13.1, "at once"], "optB88-vdW": [9.3, 10.9, 11.9], "HSE06-D3(BJ)": [10.7, 12.0, 12.8], "spread": [2.7, 2.2, null]}}}, "fastest_reaction_by_r²SCAN+rVV10_at_400_C": {"equation": "O–H* + MoCl₅ → O–MoCl₄* + HCl", "doubts": ["Some of these results are doubtful; see the notes after them."], "sort": "exchange of its Cl with the face's O–H", "lengths_at_its_top_Å": {"O–H, parting": 1.04, "Mo–Cl, parting": 3.2, "Mo–O, forming": 2.2}, "reaction_energy_with_the_by_product_in_the_gas_eV": {"r²SCAN+rVV10": -0.97, "rev-vdW-DF2": -0.77, "optB88-vdW": -1.02, "HSE06-D3(BJ)": -1.15, "spread": "0.38 eV (39%)"}, "desorption_barrier_of_the_by_product_eV": {"r²SCAN+rVV10": 0.41, "rev-vdW-DF2": 0.38, "optB88-vdW": 0.47, "HSE06-D3(BJ)": 0.44, "spread": "0.09 eV (22%)"}, "vibrations": "calculated and from the clean face and estimated", "log10_prefactor_per_second_at_400_C": 9.3, "notes_on_the_results": {"doubts": ["Its saddle wasn't followed down to the reactants and the products."]}}, "other_reactions": [{"equation": "N–H* + MoCl₅ → N–MoCl₄* + HCl", "r²SCAN+rVV10": {"reaction_energy_with_the_by_product_in_the_gas_eV": 0.06}}, {"equation": "O–[C₃H₉Si]* + MoCl₅ → O–MoCl₄* + [C₃H₉Si]Cl, where the inhibitor's group is in square brackets", "r²SCAN+rVV10": {"reaction_energy_with_the_by_product_in_the_gas_eV": 0.1}, "notes_on_the_results": {"doubts": ["In the learned potential its products didn't keep the equation's bonds while they lay together on the surface, so only their energy apart is given."]}}], "notes_on_the_results": {"doubts": ["D3's coefficients for Mo switch near these structures, by a step of about 0.09 eV for each such atom, so HSE06-D3(BJ)'s values are less sure."]}}}, "comparison": {"about": "These are calculated steps on ideal slabs, and no forecast of whether or where a film grows, even where the methods agree. A rule that we built on such steps called 22 of 50 published cases of selective deposition rightly (44%), where always saying “no selectivity” gets 25. What follows comes from the same states as the rates above. The precursor's uptake is how often an empty site gains it for at least a second. Where the bound molecule stays that long, every collision is assumed to count, less any that a calculated saddle before that state turns back. Otherwise it's the collisions times the chance of its likeliest reaction that leaves its central atom there. It has a range where a product can fall back or carry that atom off, or where the whole molecule, if it ignored its neighbours, would fill most sites but leaves within a second, as the further step that uses that state up takes a second or no time. Where r²SCAN+rVV10 has a by-product leave within that second, its calculated exit is the further step, and gives no range. By our own criterion the inhibitor stays where a lone molecule takes the layer's form within 100 s at 100 Pa, and then can't return to the gas within a second. A form that loses an H to a metal, or an acidic one to a bare metallic nitride's N or a metal's adsorbed O (whose hop to the metal is assumed), stays instead unless it's over 0.2 eV uphill in free energy, with that H adsorbed or gone as H₂ at 0.1 Pa, and always where we lack the H's energy. The layer is then taken to be complete, unless heat removes one of its molecules, or takes one over the top of a scission on a metal (other than a β hydrogen's), within a second, which may only thin it, and the precursor then has no rate. Nor has it where a form that wouldn't last crosses such a top, or loses one of two fragments other than H, sooner than it returns to the gas. Otherwise, where no form stays the surface is taken to be clean, though a few molecules may still break there, and where only another form does, whose layer wasn't calculated, the precursor has no rate. A layer is full by our own cut-off on what a further molecule gains, and a missing molecule's site is as it was before the inhibitor came. Further bonds, cross-links and reactions of a molecule's leftover ligands are left out, and only a few sorts of loss were searched. A form that has given off a by-product is assumed not to return, though on a hydroxylated oxide it might, by taking a neighbouring OH's proton.", "the_inhibitor's_fate": {"Mo(110)": {"note": "These leave out a possible way of decomposing, which wasn't searched.", "r²SCAN+rVV10": ["thins or decomposes", "thins or decomposes", "thins or decomposes"], "rev-vdW-DF2": ["thins or decomposes", "thins or decomposes", "thins or decomposes"], "optB88-vdW": ["thins or decomposes", "thins or decomposes", "thins or decomposes"]}, "Si₂N₂O": {"r²SCAN+rVV10": ["stays", "stays", "stays"], "rev-vdW-DF2": ["stays", "stays", "stays"], "optB88-vdW": ["stays", "stays", "stays"], "HSE06-D3(BJ)": ["stays", "stays", "stays"], "ωB97M-V": ["stays", "stays", "stays"]}}, "log10_of_the_precursor's_uptake_on_Mo(110)_over_that_on_Si₂N₂O": {"without the inhibitor": {"r²SCAN+rVV10": [0.0, 0.0, 0.1], "rev-vdW-DF2": [0.0, 0.1, 0.4], "optB88-vdW": [0.0, 0.0, 0.0], "spread": [0.0, 0.1, 0.4]}}, "at_400_C": {"without the inhibitor": "By r²SCAN+rVV10, on Mo(110) the precursor binds by 6.8 eV and stays, and is assumed to be taken up at every collision, which is an upper limit, as any barrier on its way in is left out. On Si₂N₂O the precursor is taken up by reacting (O–H* + MoCl₅ → O–MoCl₄* + HCl), at about 10^4 s⁻¹. Its calculated uptake is within tenfold on the two by all 3 methods. It's over 1 s⁻¹ on both by all 3 methods."}}}